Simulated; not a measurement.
{"stack_from_the_bottom_up": "Ir(001) | about 7.5 F atoms per nm² | Ir(001)", "subject": "The electrical resistance and the adhesion of a join that holds foreign atoms, such as an etch, a precursor or the air leaves, as at the floor of a via in a chip's wiring.", "series": ["Conductors on both sides of about 7.5 F atoms per nm² (what changes is the conductor)", "About 7.5 foreign atoms per nm² between two crystals of Ir(001) (what changes is their element)"], "method": {"structure": "Plane-wave PAW r²SCAN in our DFT code, at 0 K, with a smooth cutoff centred on 570 eV and no spin–orbit coupling. The slab has 88 atoms and 59 Å², with vacuum beyond it and a dipole correction. Its crystals share one plane lattice, at which each bulk was relaxed along the normal. Each lead's outer planes keep that bulk's spacing, and the upper ones move as one block. The rest was relaxed with 16 k-points in the plane and 0.2 eV of Gaussian smearing, without spin.", "search": "The learned potentials PET-MAD-XS and PET-MAD proposed forms, in 2,295 relaxations and short anneals. Those varied each crystal's translation and twin, the foreign atoms' places, and the number of each lead's atoms at its face (by whole formula units), which come from or go to its bulk. The first, independent searches ended 0.00, 0.04, 0.05 and 0.06 J/m² over PET-MAD's lowest, and others went on from their forms, so a lower one may well exist. r²SCAN relaxed 12 forms, and the lowest that kept both leads' crystals whole is given. The faces, their orientation and the repeat were chosen, and the foreign atoms were kept at the join and from forming a gas's molecules, so their loss wasn't tried.", "resistance": "Landauer transmission at zero bias between two semi-infinite perfect crystals, from plane-wave PAW DFT in our DFT code, in r²SCAN, PBEsol, LAK (the meta-GGA of Lebeda, Aschebrock and Kümmel) and PBEsol+SOC (with spin–orbit coupling), all on one structure. The junction's potential comes from a slab of 184 atoms, with about 15 Å or more of each crystal, k-points that span 38 Å or more, a Gaussian smearing of 0.1 eV and no search for lower electronic states. Each crystal's potential comes from a bulk run of its own. The plane waves fade out smoothly around 570 eV in r²SCAN, 510 eV in PBEsol, 570 eV in LAK and 510 eV in PBEsol+SOC. The conductance per area, G, is averaged over the electrons' energies at 300 K, with the atoms at rest, and is summed over 74 inequivalent k-points in r²SCAN, on a fixed mesh of 12×12. With G₁ and G₂ the perfect crystals' ballistic conductances, the specific resistance is 1/G − (1/G₁ + 1/G₂)/2, a formula that takes the arriving electrons' directions to be randomised. 1 fΩ m² is 10⁻¹⁵ Ω m².", "adhesion": "The work of separation is the least that was found for a cut at the join, with the foreign atoms free to take any place on either face, so a fast crack may need more. The leads' atoms only relax after each such move, though that can rebuild a face. None comes from or goes to the bulk on parting, so the faces keep any vacancies of the join. The potentials relaxed 1,117 partings, and r²SCAN their best 6. Those came from two independent searches, whose works differed by 0.01 J/m² (0.4%). They tried other places for the foreign atoms only in cuts that ran among them or within about a plane of the nearest, though then from any depth, and only relaxed the other cuts. Each half keeps the stack's plane lattice, and was shaken and relaxed by r²SCAN, with no other search for reconstructions. The energies are single points with 30 k-points and 0.15 eV of smearing, extrapolated to none, each with a search for lower electronic states, which tries other magnetic orders in r²SCAN only. PBEsol and RPBE use r²SCAN's structures, scaled evenly to their own mean volume of the two leads."}, "checks_and_errors": {"resistance": "This method missed its lab check. On sharp joins of 27 pairs of elemental metals, the main method differed from the resistances measured in cold, mostly sputtered multilayers by a factor of 1.8 on average, with 16 too high, and several off by over threefold. A magnet counted by a quarter of the sum of its two spins' resistances. Without the 4 pairs that mix most in those samples the mean factor was 1.6. Where two pairs' measurements differ by over 75%, it ordered them rightly 83% of the time. Through a layer of h-BN it was many orders of magnitude under the one measurement, whose transferred sheet may not have been in clean contact. We found no usable measurement for a conducting liner, a residue or a compound's join. As a second code, SIESTA with TBtrans repeated 88 of our smaller junctions in PBEsol, on the same structures and by the same formula. Of those, 53 had a liner or residue, and 81 were drawn at random. It gave no result on 2 more. It hadn't finished 2 more. Our DFT code's whole resistance differed from SIESTA's by a median 1.9%, and by at most 17%.", "adhesion": "Works of adhesion missed our lab check, on 12 similar pairs, nearly all with Cu. Clean cells at 0 K differed from the measurements, most of which were made hot, by 99% of their size on average (10 too high).", "our_tests_of_these_stacks": "In 12 stacks, longer leads with refined k-points moved the resistance by under 4%, but by 9% through graphene. In eight, denser k-points moved the work by under 1%. The structure is far less sure. Nearly tied forms have differed twofold in resistance. In ten such joins a repeat of 1.6 to 2 times the area, with nearly the same amount, changed the resistance by a median 11% and by up to 33%. It changed the work by a median 11% and by up to 43%, except that the weakest join's doubled. Those changes include any misses of the searches. In 12 drawn at random, a search of twice the effort from another seed ended over 0.01 J/m² lower twice and higher twice, by up to 0.09 J/m² (about 4% of a typical work). ", "limits": "A join with foreign atoms is in the lowest form that was found with the conductors' faces free to rearrange, and not as a process would leave it. Leads of one conductor are aligned or twinned, so their clean join has no ordinary grain boundary and little or no resistance, whereas two conductors' has its own. The repeat is too small for wide islands. Semilocal functionals can make an oxide or a halide conduct too well."}, "layers_in_r²SCAN": {"lower Ir": {"crystal": "fcc", "surface_cells": 8, "principal_strains_in_the_plane_percent": [0.0, 0.0], "strain_along_the_normal_percent": 0.0}, "F": {"atoms": {"F": 4}, "atoms_per_nm2": 6.8, "range_of_their_heights_A": 3.04}, "upper Ir": {"crystal": "fcc", "surface_cells": 8, "principal_strains_in_the_plane_percent": [0.0, 0.0], "strain_along_the_normal_percent": 0.0, "least_angle_between_its_closest_rows_and_those_of_the_crystal_below_deg": 0}, "the_conductor's_atoms_at_the_join_beyond_two_perfect_faces": 4}, "resistance": {"by_method": {"r²SCAN": {"specific_resistance_fOhm_m2": 0.597, "conductance_per_fOhm_m2": 0.9151, "perfect_crystal's_ballistic_conductance_per_fOhm_m2": 2.02, "percent_of_channels_reflected": 54.7, "change_in_the_resistance_on_every_other_k_point_percent": -0.8}, "PBEsol": {"specific_resistance_fOhm_m2": 0.581, "conductance_per_fOhm_m2": 0.933, "perfect_crystal's_ballistic_conductance_per_fOhm_m2": 2.04, "percent_of_channels_reflected": 54.2, "change_in_the_resistance_on_every_other_k_point_percent": -0.7}, "LAK": {"specific_resistance_fOhm_m2": 0.628, "conductance_per_fOhm_m2": 0.8833, "perfect_crystal's_ballistic_conductance_per_fOhm_m2": 1.98, "percent_of_channels_reflected": 55.4, "change_in_the_resistance_on_every_other_k_point_percent": -0.7}, "PBEsol+SOC": {"specific_resistance_fOhm_m2": 0.629, "conductance_per_fOhm_m2": 0.8737, "perfect_crystal's_ballistic_conductance_per_fOhm_m2": 1.94, "percent_of_channels_reflected": 54.9, "change_in_the_resistance_on_every_other_k_point_percent": -0.3}}, "range_across_methods_as_percent_of_their_mean": 7.8, "what_it_adds_to_a_via_of_10_by_10_nm_in_r²SCAN_ohm": 5.97}, "adhesion": {"the weakest cut": {"work_of_separation_J_m2": {"r²SCAN": 3.4, "PBEsol": 3.53, "RPBE": 2.22}, "F_atoms_on_each_half": {"lower": 2, "upper": 2}, "outer_layers_of_each_relaxed_half_ending_at_its_face": {"lower": "8 Ir / 4 Ir / 2 F", "upper": "7 Ir / 1 F + 1 Ir / 1 F"}, "work_functions_of_the_parted_faces_in_r²SCAN_eV": {"lower half": 6.3, "upper half": 6.27}}}, "other_low_forms": [{"r²SCAN_energy_over_the_given_form_J_m2": 0.015, "the_conductor's_atoms_at_the_join_beyond_two_perfect_faces": -4, "r²SCAN_specific_resistance_fOhm_m2": 0.596}, {"r²SCAN_energy_over_the_given_form_J_m2": 0.024, "r²SCAN_specific_resistance_fOhm_m2": 0.58}], "with_copper_for_comparison": {"Cu(111) | about 7.5 F atoms per nm² | Cu(111)": {"specific_resistance_fOhm_m2": {"r²SCAN": 1.11, "PBEsol": 1.05, "LAK": 1.14}, "work_of_separation_J_m2": {"r²SCAN": 1.47, "PBEsol": 1.47, "RPBE": 0.62}, "notes": ["On parting, 1 Cu of the leads moved by over 1 Å (up to 2.7), and the work includes whatever that rebuilding gains."]}}, "bonds_and_charges_in_r²SCAN": {"F": {"its_atoms": {"F": {"atoms": 4, "mean_bader_charge_e": -0.59}}, "their_neighbours": {"F-F": {"shortest_A": 2.25}, "F-Ir": {"shortest_A": 1.99, "within_2.38_A": {"for_each_atom": 2.0, "mean_A": 2.03}}}, "the_leads'_atoms_within_its_range_of_heights": {"Ir": {"atoms": 12, "mean_bader_charge_e": 0.09}}, "the_leads'_atoms_that_it_touches_beyond_that_range": {"Ir": {"atoms": 4, "mean_bader_charge_e": 0.24}}}, "the leads' deeper relaxed planes": {"lower Ir": {"Ir": {"atoms": 14, "mean_bader_charge_e": 0.01}}, "upper Ir": {"Ir": {"atoms": 16, "mean_bader_charge_e": 0.0}}}, "net_bader_charge_e_per_nm2": {"F": -4.0}}, "notes": ["From the bottom up, the repeat's layers of atoms around the F are 8 Ir / 8 Ir / 6 Ir + 1 F (over 0.6 Å) / 2 F / 6 Ir + 1 F / 8 Ir / 8 Ir, with 1.9, 1.8, 1.1, 1.1, 1.8 and 1.9 Å between their mean heights. The plane there that the fewest bonds between the leads' atoms cross has 57% as many as in the lower crystal, counting a bond as fading from 2.8 to 3.13 Å.", "On parting, 1 Ir of the leads moved by over 1 Å (up to 3.0), and the work includes whatever that rebuilding gains."], "structure": {"about": "The relaxed slab. Its first 16 atoms and its next 16 are perfect crystal, which the lower and the upper lead continue.", "cell_A": [[7.69, 0.0, 0.0], [0.0, 7.69, 0.0], [0.0, 0.0, 33.0]], "atoms_A": [["Ir", 0.0, 0.0, 8.422], ["Ir", 1.922, 1.922, 8.422], ["Ir", 3.845, 3.845, 8.422], ["Ir", 5.767, 5.767, 8.422], ["Ir", 1.922, 5.767, 8.422], ["Ir", 3.845, 0.0, 8.422], ["Ir", 5.767, 1.922, 8.422], ["Ir", 0.0, 3.845, 8.422], ["Ir", 5.767, 0.0, 6.5], ["Ir", 0.0, 1.922, 6.5], ["Ir", 1.922, 3.845, 6.5], ["Ir", 3.845, 5.767, 6.5], ["Ir", 0.0, 5.767, 6.5], ["Ir", 1.922, 0.0, 6.5], ["Ir", 3.845, 1.922, 6.5], ["Ir", 5.767, 3.845, 6.5], ["Ir", 5.693, 5.842, 23.827], ["Ir", 3.77, 3.92, 23.827], ["Ir", 1.848, 1.997, 23.827], ["Ir", 7.615, 0.075, 23.827], ["Ir", 3.77, 0.075, 23.827], ["Ir", 1.848, 5.842, 23.827], ["Ir", 7.615, 3.92, 23.827], ["Ir", 5.693, 1.997, 23.827], ["Ir", 3.77, 5.842, 25.749], ["Ir", 1.848, 3.92, 25.749], ["Ir", 7.615, 1.997, 25.749], ["Ir", 5.693, 0.075, 25.749], ["Ir", 1.848, 0.075, 25.749], ["Ir", 7.615, 5.842, 25.749], ["Ir", 5.693, 3.92, 25.749], ["Ir", 3.77, 1.997, 25.749], ["Ir", 0.086, 5.686, 14.084], ["Ir", 2.004, 7.603, 14.083], ["Ir", 3.86, 5.809, 14.189], ["Ir", 1.882, 3.83, 14.188], ["Ir", 3.786, 1.986, 18.058], ["Ir", 3.779, 1.959, 14.223], ["Ir", 5.59, 5.759, 16.235], ["Ir", 3.876, 0.014, 12.289], ["Ir", 5.656, 2.034, 12.254], ["Ir", 7.675, 3.814, 12.289], ["Ir", 1.941, 5.747, 12.246], ["Ir", 5.769, 5.765, 12.279], ["Ir", 0.075, 7.615, 12.213], ["Ir", 1.924, 1.922, 12.277], ["Ir", 3.813, 3.877, 12.283], ["Ir", 1.923, 0.011, 10.326], ["Ir", 3.85, 1.918, 10.335], ["Ir", 5.772, 3.839, 10.334], ["Ir", 7.678, 5.766, 10.326], ["Ir", 3.848, 5.771, 10.335], ["Ir", 5.761, -0.006, 10.372], ["Ir", 0.006, 1.929, 10.372], ["Ir", 1.92, 3.841, 10.335], ["Ir", 3.741, 5.826, 18.069], ["Ir", 5.6, 0.011, 18.082], ["Ir", 1.862, 3.95, 18.069], ["Ir", 1.931, 2.1, 16.235], ["Ir", 3.688, 0.041, 16.146], ["Ir", 7.617, 5.86, 18.05], ["Ir", 5.705, 3.903, 18.058], ["Ir", 1.83, 0.072, 18.051], ["Ir", 1.847, 5.843, 19.984], ["Ir", 7.605, 3.92, 19.989], ["Ir", 5.694, 1.995, 19.958], ["Ir", 3.769, 0.085, 19.989], ["Ir", 7.625, 0.066, 19.928], ["Ir", 5.698, 5.853, 19.974], ["Ir", 3.776, 3.913, 19.987], ["Ir", 1.837, 1.991, 19.974], ["Ir", 7.612, 5.843, 21.913], ["Ir", 5.693, 3.919, 21.909], ["Ir", 3.772, 1.996, 21.909], ["Ir", 1.846, 0.077, 21.912], ["Ir", 5.688, 0.067, 21.899], ["Ir", 3.768, 5.838, 21.918], ["Ir", 1.852, 3.922, 21.918], ["Ir", 7.623, 2.002, 21.899], ["F", 6.678, 7.039, 15.143], ["F", 0.652, 1.012, 15.142], ["F", 6.688, 1.001, 13.611], ["Ir", 5.731, 3.91, 14.224], ["Ir", 7.68, 2.09, 18.082], ["Ir", 7.649, 4.002, 16.145], ["Ir", 3.859, 3.831, 16.128], ["Ir", 1.876, 5.814, 16.133], ["F", 6.511, 1.179, 16.649]]}, "run_times": ["r²SCAN relaxation of a bulk crystal, in our DFT code (1 atoms): 8 s on 8 vCPUs (AMD EPYC).", "r²SCAN relaxation of the bulk crystals on their common plane lattice, in our DFT code (1 atoms): 7 s on 16 vCPUs (AMD EPYC).", "search for the stack's forms with the learned potentials PET-MAD-XS and PET-MAD, 7 runs (80 to 88 atoms): 875 to 2,661 s each on 16 vCPUs (AMD EPYC, Intel Xeon).", "r²SCAN relaxation of the stack, in our DFT code, 12 runs (80 to 89 atoms): 309 to 727 s each on 16 vCPUs (AMD EPYC, Intel Xeon).", "r²SCAN single point of a strained bulk crystal, in our DFT code (1 atoms): 21 s on 16 vCPUs (Intel Xeon).", "r²SCAN single point, in our DFT code, 3 runs (38 to 80 atoms): 1,742 to 5,190 s each on 16 vCPUs (Intel Xeon).", "r²SCAN single point, in our DFT code, in which at least one calculation stopped for want of memory, 2 runs: 1,435 to 2,684 s each on 16 vCPUs (Intel Xeon).", "r²SCAN single point, in our DFT code, 2 runs (88 atoms): 68 to 69 s each on one H100.", "search for the weakest cut with the learned potentials PET-MAD-XS and PET-MAD, 2 runs (88 atoms): 233 to 266 s each on 16 vCPUs (Intel Xeon).", "r²SCAN relaxation of one of the parted halves, in our DFT code, 12 runs (37 to 51 atoms): 101 to 332 s each on 16 vCPUs (AMD EPYC, Intel Xeon).", "PBEsol relaxation of a bulk crystal, in our DFT code (1 atoms): 5 s on 16 vCPUs (AMD EPYC).", "PBEsol single point, in our DFT code, 3 runs (38 to 88 atoms): 465 to 2,272 s each on 16 vCPUs (AMD EPYC, Intel Xeon, Intel Xeon 6975P-C).", "RPBE relaxation of a bulk crystal, in our DFT code (1 atoms): 8 s on 16 vCPUs (AMD EPYC).", "RPBE single point, in our DFT code, 2 runs (38 to 50 atoms): 296 to 323 s each on 16 vCPUs (AMD EPYC).", "RPBE single point, in our DFT code, in which at least one calculation stopped for want of memory: 688 s on 16 vCPUs (Intel Xeon).", "RPBE single point, in our DFT code (88 atoms): 30 s on one H100.", "r²SCAN transmission in our DFT code, 3 runs (176 to 184 atoms): 88 to 96 s each on one H100.", "PBEsol transmission in our DFT code (184 atoms): 75 s on one H100.", "LAK transmission in our DFT code (184 atoms): 95 s on one H100.", "PBEsol+SOC transmission in our DFT code (184 atoms): 427 s on one H100."]}